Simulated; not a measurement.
{"formula": "AlCl3", "space_group": "C2/m", "property": "relaxed structure and ground state", "method": {"name": "r²SCAN", "program": "VASP 6.6.1", "in_general": "The crystal is relaxed with density functional theory in VASP, a plane-wave PAW code, using r²SCAN, a meta-GGA functional, with spin. DFT starts from a learned potential's guess (PET-MAD or PET-OMat) where that lies near the starting structure, and from the starting structure too where the guess goes far. A few collinear magnetic orders are tried wherever a moment survives, and the relaxation keeps the starting symmetry unless such an order lowers it. All this is at 0 K, for perfectly ordered crystals, without zero-point energy, spin–orbit coupling, a Hubbard U or long-range dispersion forces. VASP gives the energies, forces and stresses, and our own optimiser moves the atoms and the cell, with the stress corrected for the finite cutoff."}, "structure": {"cell": {"a": 5.958, "b": 10.315, "c": 6.363, "beta": 107.57}, "sites": [["Al", "4g", 0, 0.1666, 0], ["Cl", "4i", 0.2101, 0, 0.219], ["Cl", "8j", 0.2498, 0.1799, 0.7819]], "relaxed_in": "r²SCAN", "starting_structure": "a measured one from the Crystallography Open Database", "before_relaxation": {"space_group": "C2/m", "cell": {"a": 5.914, "b": 10.234, "c": 6.148, "beta": 108.25}, "sites": [["Al", "4g", 0, 0.1662, 0], ["Cl", "4i", 0.2147, 0, 0.2263], ["Cl", "8j", 0.2482, 0.1787, 0.7752]]}}, "values": {"volume_Å3_per_atom": 23.3, "density_g_per_cm3": 2.38, "formation_energy_eV_per_atom": -1.779, "cohesive_energy_eV_per_atom": 3.64, "band_gap_eV": 5.99, "least_direct_gap_eV": 6.05, "magnetic_order": "none"}, "measured": ["Measured at an unlisted temperature: a = 5.914 Å, b = 10.234 Å, c = 6.148 Å and β = 108.25° (Zhurnal Neorganicheskoi Khimii 37, 266, 1992; COD 1535669). The relaxed volume is 5.5% larger. In the measured cell, the relaxed fractional coordinates put every atom within 0.05 Å of its measured place."], "notes_on_the_results": {"notes": ["Relaxed AlCl₃: space group C2/m, 8 atoms in the primitive cell, 23.30 Å³ per atom, 2.38 g/cm³", "Neighbours: Al has 6 Cl at 2.33 Å [AlCl₆ octahedron, angles 85 to 94°]. Cl1 has 2 Al at 2.33 Å (95° apart). Cl2 has 2 Al at 2.33 Å (95° apart). The shortest Al–Al distance is 3.44 Å.", "The strongest bonds, judged by their lengths, form layers, and the shortest contact between those is Cl–Cl at 3.87 Å.", "Formation energy: −1.779 eV per atom, from fcc Al (space group Fm-3m) and Cl₂ molecules.", "Cohesive energy: 3.64 eV per atom, from free atoms. The elements' own are Al 3.60, Cl 1.28. These all leave out spin–orbit coupling, which usually lowers a free atom's energy more than a bound one's, and so would probably lower the crystal's cohesive energy by up to about 0.03 eV per atom.", "Magnetism: no moments survive from a start with parallel spins.", "Band gap (r²SCAN): 5.99 eV, indirect, from the zone-boundary point k = (0, 1, 0) to the zone-boundary point k = (0.5, 0.5, −0.5). The least direct gap is 6.05 eV, at the zone-boundary point k = (0, 1, 0). Here k is in the reciprocal axes of the conventional cell."]}, "run_times": {"this_calculation": ["VASP, r²SCAN single point (8 atoms, 3×3×3 k-mesh, spin-polarised, light settings): 87 s on 4 vCPUs (AMD EPYC).", "The learned potential PET-OMat, finite-difference Hessian to precondition DFT's relaxation, 2 runs (8 atoms): 10 to 18 s each on 4 vCPUs.", "VASP, r²SCAN relaxation (8 atoms, 3×3×3 k-mesh, 3 steps): 2.2 min on 4 vCPUs (AMD EPYC).", "VASP, r²SCAN relaxation (8 atoms, 5×5×5 k-mesh, 3 steps): 2.1 min on 16 vCPUs (Intel Xeon).", "VASP, r²SCAN single point with band energies (8 atoms, 60 k-points, bands at 178 k-points): 6.9 min on 4 vCPUs (AMD EPYC).", "Together these used 78 vCPU-minutes."]}}